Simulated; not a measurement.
{"formula": "Mg2Ti3O8", "space_group": "P6_3mc", "property": "phonon spectrum", "method": {"name": "harmonic phonons by finite displacements in r²SCAN", "program": "Our DFT code for the forces and phonopy 4.13 for the interpolation, with our own scripts for the force constants and sums", "known_error": "In our tests of r²SCAN, 11 of 136 crystals with a measured structure had an imaginary mode, and in 7 crystals whose lowest mode was at 20i to 73i cm⁻¹, VASP's lay within 9 cm⁻¹ of it."}, "notes": ["The force constants are from frozen waves at 4 distinct wavevectors, on a superlattice that is at least 11 Å across.", "The LO–TO splitting is from Born charges and ε∞ found by perturbation theory in our DFT code with r²SCAN.", "The optical frequencies at Γ are without the shift of the longitudinal modes.", "The zone's boundary is listed only where a wave doubles the cell.", "The dispersion's lines are in the reciprocal axes of the conventional cell, and run from Γ up to the wave that doubles the primitive cell. A point with * is interpolated, which is least sure for the lowest branches, and can make a real mode imaginary. At ζ = 0 the longitudinal modes have their shift for that direction.", "A negative frequency is an imaginary one.", "The remaining notes are on the crystal's structure and ground state.", "In a wide-gap oxide of Ti, V, Nb, Ta, Mo or W, the gap in r²SCAN is typically 0 to 15% below the measured edge of absorption, by our tests."], "caution": "Some of these results are doubtful; see the notes after them.", "structure": {"cell": {"a": 5.915, "c": 9.341}, "sites": [["Mg", "2b", "1/3", "2/3", 0], ["Mg", "2b", "1/3", "2/3", 0.3931], ["Ti", "6c", 0.1628, 0.8372, 0.6726], ["O", "2a", 0, 0, 0.0649], ["O", "2b", "1/3", "2/3", 0.7856], ["O", "6c", 0.1634, 0.8366, 0.2713], ["O", "6c", 0.4811, 0.5189, 0.5503]], "relaxed_in": "r²SCAN", "starting_structure": "a calculated one from the Materials Project"}, "values": {"has_imaginary_modes": true, "most_imaginary_frequency_cm-1": -84, "most_imaginary_at": "Γ", "highest_frequency_cm-1": 767, "optical_frequencies_at_gamma_cm-1": [-84, -82, 87, 87, 96, 96, 107, 107, 161, 171, 171, 189, 189, 222, 222, 250, 250, 250, 259, 259, 285, 292, 292, 302, 310, 310, 316, 316, 319, 336, 345, 345, 353, 357, 367, 367, 391, 394, 405, 416, 416, 427, 427, 459, 459, 462, 462, 474, 493, 493, 501, 504, 504, 541, 555, 556, 558, 558, 561, 561, 596, 599, 601, 601, 601, 601, 609, 644, 671, 671, 674, 674, 699, 702, 734], "highest_longitudinal_frequency_at_gamma_cm-1": 767, "frequencies_at_zone_boundary_cm-1": {"A": [-83, -83, 57, 57, 57, 57, 103, 103, 103, 103, 114, 114, 176, 176, 176, 176, 241, 241, 241, 241, 265, 265, 275, 275, 275, 275, 310, 310, 319, 319, 319, 319, 347, 347, 347, 347, 365, 365, 384, 384, 400, 400, 424, 424, 424, 424, 462, 462, 462, 462, 497, 497, 497, 497, 497, 497, 560, 560, 560, 560, 561, 561, 580, 580, 602, 602, 602, 602, 623, 623, 672, 672, 672, 672, 694, 694, 738, 738], "M": [61, 62, 103, 110, 124, 129, 135, 150, 163, 169, 201, 203, 222, 223, 236, 239, 248, 252, 270, 277, 278, 280, 288, 300, 309, 313, 318, 324, 328, 339, 349, 354, 363, 367, 369, 369, 374, 387, 388, 390, 391, 392, 407, 407, 413, 422, 448, 448, 449, 454, 460, 475, 476, 476, 491, 499, 525, 536, 558, 559, 568, 570, 591, 602, 603, 603, 616, 623, 637, 645, 659, 663, 673, 673, 697, 698, 741, 751], "L": [61, 61, 109, 109, 116, 116, 148, 148, 168, 168, 200, 200, 231, 231, 237, 237, 252, 252, 270, 270, 273, 273, 296, 296, 309, 309, 316, 316, 332, 332, 354, 354, 362, 362, 374, 374, 378, 378, 392, 392, 397, 397, 402, 402, 416, 416, 450, 450, 452, 452, 469, 469, 476, 476, 489, 489, 539, 539, 556, 556, 565, 565, 592, 592, 603, 603, 620, 620, 648, 648, 660, 660, 672, 672, 701, 701, 739, 739]}, "dispersion_cm-1": {"(ζ, 0, 0)": {"ζ = 0": [-84, -82, 0, 0, 0, 87, 87, 96, 107, 107, 111, 161, 171, 189, 189, 222, 222, 240, 250, 250, 256, 259, 259, 285, 292, 302, 309, 309, 311, 316, 319, 336, 343, 345, 353, 357, 367, 367, 391, 394, 405, 415, 416, 427, 427, 458, 459, 462, 462, 474, 492, 493, 501, 504, 504, 541, 548, 555, 556, 558, 558, 561, 581, 596, 599, 601, 601, 601, 609, 644, 667, 671, 674, 674, 699, 702, 734, 767], "ζ = 1/4*": [32, 42, 53, 93, 106, 118, 134, 138, 139, 142, 155, 168, 188, 200, 217, 227, 235, 248, 250, 253, 262, 282, 287, 288, 303, 307, 310, 321, 326, 329, 335, 340, 342, 352, 354, 372, 373, 383, 395, 396, 403, 404, 409, 421, 422, 448, 452, 453, 459, 462, 474, 479, 485, 487, 500, 520, 537, 540, 555, 560, 562, 567, 575, 583, 596, 602, 613, 615, 636, 644, 666, 672, 678, 684, 691, 701, 730, 761], "ζ = 1/2": [61, 62, 103, 110, 124, 129, 135, 150, 163, 169, 201, 203, 222, 223, 236, 239, 248, 252, 270, 277, 278, 280, 288, 300, 309, 313, 318, 324, 328, 339, 349, 354, 363, 367, 369, 369, 374, 387, 388, 390, 391, 392, 407, 407, 413, 422, 448, 448, 449, 454, 460, 475, 476, 476, 491, 499, 525, 536, 558, 559, 568, 570, 591, 602, 603, 603, 616, 623, 637, 645, 659, 663, 673, 673, 697, 698, 741, 751]}, "(ζ, ζ, 0)": {"ζ = 0": [-84, -82, 0, 0, 0, 87, 87, 96, 107, 107, 111, 161, 171, 189, 189, 222, 222, 240, 250, 250, 256, 259, 259, 285, 292, 302, 309, 309, 311, 316, 319, 336, 343, 345, 353, 357, 367, 367, 391, 394, 405, 415, 416, 427, 427, 458, 459, 462, 462, 474, 492, 493, 501, 504, 504, 541, 548, 555, 556, 558, 558, 561, 581, 596, 599, 601, 601, 601, 609, 644, 667, 671, 674, 674, 699, 702, 734, 767], "ζ = 1/3*": [107, 107, 121, 121, 124, 153, 170, 180, 180, 183, 202, 202, 219, 221, 221, 236, 236, 270, 270, 270, 291, 299, 299, 302, 302, 327, 327, 332, 340, 342, 342, 354, 360, 360, 363, 367, 373, 376, 376, 386, 386, 391, 391, 402, 435, 440, 440, 441, 452, 453, 453, 453, 460, 460, 497, 497, 521, 538, 556, 556, 566, 586, 586, 591, 600, 615, 615, 637, 639, 639, 664, 664, 676, 683, 696, 696, 737, 737], "ζ = 1/2": [61, 62, 103, 110, 124, 129, 135, 150, 163, 169, 201, 203, 222, 223, 236, 239, 248, 252, 270, 277, 278, 280, 288, 300, 309, 313, 318, 324, 328, 339, 349, 354, 363, 367, 369, 369, 374, 387, 388, 390, 391, 392, 407, 407, 413, 422, 448, 448, 449, 454, 460, 475, 476, 476, 491, 499, 525, 536, 558, 559, 568, 570, 591, 602, 603, 603, 616, 623, 637, 645, 659, 663, 673, 673, 697, 698, 741, 751]}, "(0, 0, ζ)": {"ζ = 0": [-84, -82, 0, 0, 0, 87, 87, 96, 96, 107, 107, 161, 171, 171, 189, 189, 222, 222, 250, 250, 257, 259, 259, 285, 292, 292, 302, 309, 309, 316, 316, 319, 345, 345, 353, 357, 367, 367, 384, 393, 394, 405, 416, 416, 427, 427, 459, 459, 462, 462, 493, 493, 496, 501, 504, 504, 555, 555, 558, 558, 561, 561, 581, 596, 601, 601, 601, 601, 609, 630, 671, 671, 674, 674, 690, 699, 734, 740], "ζ = 1/4*": [-83, -83, 30, 30, 61, 78, 78, 98, 98, 106, 106, 150, 172, 172, 183, 183, 230, 230, 248, 248, 259, 263, 263, 276, 286, 286, 304, 312, 312, 316, 322, 322, 340, 340, 356, 361, 361, 368, 377, 392, 396, 404, 419, 419, 426, 426, 460, 460, 462, 462, 494, 494, 496, 500, 502, 502, 558, 558, 559, 559, 561, 561, 580, 589, 601, 601, 602, 602, 615, 628, 671, 671, 674, 674, 691, 697, 735, 740], "ζ = 1/2": [-83, -83, 57, 57, 57, 57, 103, 103, 103, 103, 114, 114, 176, 176, 176, 176, 241, 241, 241, 241, 265, 265, 275, 275, 275, 275, 310, 310, 319, 319, 319, 319, 347, 347, 347, 347, 365, 365, 384, 384, 400, 400, 424, 424, 424, 424, 462, 462, 462, 462, 497, 497, 497, 497, 497, 497, 560, 560, 560, 560, 561, 561, 580, 580, 602, 602, 602, 602, 623, 623, 672, 672, 672, 672, 694, 694, 738, 738]}}, "density_of_states": {"bin_width_cm-1": 40, "percent_of_modes": [0, 2, 5, 5, 3, 6, 7, 7, 8, 10, 6, 9, 4, 5, 6, 5, 6, 3, 3, 0], "percent_imaginary": 0.3}, "mean_frequency_cm-1": null, "zero_point_energy_meV_per_atom": null, "vibrational_entropy_J_per_K_mol_atoms": null, "isochoric_heat_capacity_J_per_K_mol_atoms": null}, "ground_state": {"method": "r²SCAN", "program": "our DFT code", "energy_above_hull_meV_per_atom": 48, "magnetic_order": "none"}, "notes_on_the_results": {"notes": ["There are imaginary modes at 2 of the 4 wavevectors that were calculated. The lowest calculated mode is 84i cm⁻¹ at Γ. It has 98% of its kinetic energy on Ti, and moves the atoms mostly perpendicular to c. Ti moves furthest. So the crystal would distort at 0 K, unless zero-point motion prevents it. Heat can make such a structure stable, which harmonic phonons can't show.", "The sums over the modes don't count as values, since they need every mode to be real. With every imaginary mode, which is 0.3% of all, taken as a real one of the same size, the sums over the zone give a mean frequency of 398 cm⁻¹, a zero-point energy of 74.1 meV per atom, and at 298 K an entropy of 16.0 and a heat capacity of 18.1 J/(K·mol of atoms). The lowest gap in the spectrum runs from 648 to 659 cm⁻¹.", "The remaining notes are on the crystal's structure and ground state.", "Learned potentials relaxed some other structures of this formula and put them higher, and DFT didn't calculate them, so one may still be lower."]}, "run_times": {"this_property": ["Our DFT code, r²SCAN single point (26 atoms, 144 k-points): 42 s on 4 vCPUs (AMD EPYC).", "Our DFT code, r²SCAN single point, 76 runs: from 24 s (26 atoms, 144 k-points) to 88 s (52 atoms, 72 k-points) on 16 vCPUs (AMD EPYC), summing to 72 min.", "Our DFT code, r²SCAN DFPT permittivity and Born charges with their ground state (26 atoms, 48 k-points, further k-points of its own for the field's response): 22 s on 16 vCPUs (AMD EPYC).", "phonopy, phonon spectrum and thermal properties from given force constants (26 atoms): 5 s on 4 vCPUs (AMD EPYC).", "phonopy, phonon density of states from given force constants (26 atoms): 2 s on 4 vCPUs (AMD EPYC).", "phonopy, phonon dispersion from given force constants (26 atoms): 2 s on 4 vCPUs (AMD EPYC).", "Together these used 19 vCPU-hours."]}}